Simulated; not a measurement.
{"series": "Core levels after adsorption of HfCp(NMe2)3 on metals with adsorbed O", "what_changes": "the metal, with its usual cover of O", "about": "These values are gathered from the members' own records, and the series may have further members that aren't given here. A pair of members is compared in the methods that have both. The methods disagree on it if two put it in opposite orders, each by more than any stated margin, and it's otherwise too close to tell if one is within that margin. Signs are counted likewise. A percentage is null where the mean size is within the margin. Agreement between methods doesn't show that they're right.", "quantities": [{"quantity": "Hf 4f7/2 binding energy from the Fermi level, in eV", "methods_and_checks": ["Plane-wave PAW DFT in VASP 6.6.1, as the difference of total energies with and without a core hole, corrected on a surface for the hole's periodic images. Each functional takes the same structure, which r²SCAN+rVV10 in our DFT code relaxed, mostly from a learned potential's proposal. Each element's binding energies are tied to one measured line, so the functionals' agreement on their size shows little, and it's their changes between members that test them. The runs have a frozen core, and on our test molecules r²SCAN's 2p shifts of Al, Si, P and S were on average 6 to 7% larger than all-electron PySCF's, by up to 0.6 eV, and some metals' were off by as large a share or more. A small shift whose initial- and final-state parts nearly cancel can be off by a larger one. A member with unlike atoms of an element gives the sort that its note names. Unless the quantity names an element, that atom can be of another element from one member to the next, as the one that binds comes first. Outside metals each face has its own zero, its vacuum level, so a change of binding energy between faces includes that of their potentials, and spectra wouldn't show it as it stands. Members can differ in their site and coverage, and their own records have the known errors."], "members": [{"member": "Mo(110), with half a layer of O in threefold hollows (2×1)", "note": "4f7/2 of Hf in HfCp(NMe2)3, bonded to 3 N and 5 C, and to 2 O of the surface; its sort is unchecked against measurements", "r²SCAN": 16.37, "RPBE": 16.21, "PBEsol": 16.05}, {"member": "Ru(0001), with a quarter layer of O in hcp hollows (2×2)", "note": "4f7/2 of Hf in HfCp(NMe2)3, bonded to 3 N and 5 C, and to O of the surface; its sort is unchecked against measurements", "r²SCAN": 15.74, "RPBE": 15.58, "PBEsol": 15.42}, {"member": "Ir(111), with a quarter layer of O in fcc hollows (2×2)", "note": "4f7/2 of Hf in HfCp(NMe2)3, bonded to 3 N and 5 C, and to O of the surface; its sort is unchecked against measurements", "r²SCAN": 15.53, "RPBE": 15.41}], "agreement": {"margin": 0.1, "all methods": {"on_each_member's_sign": {"agree": 3, "disagree": 0}, "on_each_pair's_order": {"agree": 3, "disagree": 0}}, "RPBE against r²SCAN": {"on_each_member's_sign": {"agree": 3, "disagree": 0}, "on_each_pair's_order": {"agree": 3, "disagree": 0}, "mean_difference": -0.147, "mean_absolute_difference_as_percent_of_the_mean_size": 0.9, "mean_absolute_difference_in_changes_between_members_as_percent_of_their_mean_size": 4.8}, "PBEsol against r²SCAN": {"on_each_member's_sign": {"agree": 2, "disagree": 0}, "on_each_pair's_order": {"agree": 1, "disagree": 0}, "mean_difference": -0.32, "mean_absolute_difference_as_percent_of_the_mean_size": 2.0, "mean_absolute_difference_in_changes_between_members_as_percent_of_their_mean_size": 0.0}}}, {"quantity": "shift from free HfCp(NMe2)3's Hf bonded to 3 N and 5 C, in eV", "methods_and_checks": ["Plane-wave PAW DFT in VASP 6.6.1, as the difference of total energies with and without a core hole, corrected on a surface for the hole's periodic images. Each functional takes the same structure, which r²SCAN+rVV10 in our DFT code relaxed, mostly from a learned potential's proposal. Each element's binding energies are tied to one measured line, so the functionals' agreement on their size shows little, and it's their changes between members that test them. The runs have a frozen core, and on our test molecules r²SCAN's 2p shifts of Al, Si, P and S were on average 6 to 7% larger than all-electron PySCF's, by up to 0.6 eV, and some metals' were off by as large a share or more. A small shift whose initial- and final-state parts nearly cancel can be off by a larger one. A member with unlike atoms of an element gives the sort that its note names. Unless the quantity names an element, that atom can be of another element from one member to the next, as the one that binds comes first. Outside metals each face has its own zero, its vacuum level, so a change of binding energy between faces includes that of their potentials, and spectra wouldn't show it as it stands. Members can differ in their site and coverage, and their own records have the known errors."], "members": [{"member": "Mo(110), with half a layer of O in threefold hollows (2×1)", "note": "4f7/2 of Hf in HfCp(NMe2)3, bonded to 3 N and 5 C, and to 2 O of the surface; counted from free HfCp(NMe2)3's Hf bonded to 3 N and 5 C; its sort is unchecked against measurements", "r²SCAN": 1.02, "RPBE": 0.88, "PBEsol": 1.04}, {"member": "Ru(0001), with a quarter layer of O in hcp hollows (2×2)", "note": "4f7/2 of Hf in HfCp(NMe2)3, bonded to 3 N and 5 C, and to O of the surface; counted from free HfCp(NMe2)3's Hf bonded to 3 N and 5 C; its sort is unchecked against measurements", "r²SCAN": 0.5, "RPBE": 0.36, "PBEsol": 0.55}, {"member": "Ir(111), with a quarter layer of O in fcc hollows (2×2)", "note": "4f7/2 of Hf in HfCp(NMe2)3, bonded to 3 N and 5 C, and to O of the surface; counted from free HfCp(NMe2)3's Hf bonded to 3 N and 5 C; its sort is unchecked against measurements", "r²SCAN": 0.8, "RPBE": 0.64}], "agreement": {"margin": 0.1, "all methods": {"on_each_member's_sign": {"agree": 3, "disagree": 0}, "on_each_pair's_order": {"agree": 3, "disagree": 0}}, "RPBE against r²SCAN": {"on_each_member's_sign": {"agree": 3, "disagree": 0}, "on_each_pair's_order": {"agree": 3, "disagree": 0}, "mean_difference": -0.147, "mean_absolute_difference_as_percent_of_the_mean_size": 19.0, "mean_absolute_difference_in_changes_between_members_as_percent_of_their_mean_size": 3.8}, "PBEsol against r²SCAN": {"on_each_member's_sign": {"agree": 2, "disagree": 0}, "on_each_pair's_order": {"agree": 1, "disagree": 0}, "mean_difference": 0.035, "mean_absolute_difference_as_percent_of_the_mean_size": 4.6, "mean_absolute_difference_in_changes_between_members_as_percent_of_their_mean_size": 5.8}}}, {"quantity": "N 1s binding energy from the Fermi level, in eV", "methods_and_checks": ["Plane-wave PAW DFT in VASP 6.6.1, as the difference of total energies with and without a core hole, corrected on a surface for the hole's periodic images. Each functional takes the same structure, which r²SCAN+rVV10 in our DFT code relaxed, mostly from a learned potential's proposal. Each element's binding energies are tied to one measured line, so the functionals' agreement on their size shows little, and it's their changes between members that test them. The runs have a frozen core, and on our test molecules r²SCAN's 2p shifts of Al, Si, P and S were on average 6 to 7% larger than all-electron PySCF's, by up to 0.6 eV, and some metals' were off by as large a share or more. A small shift whose initial- and final-state parts nearly cancel can be off by a larger one. A member with unlike atoms of an element gives the sort that its note names. Unless the quantity names an element, that atom can be of another element from one member to the next, as the one that binds comes first. Outside metals each face has its own zero, its vacuum level, so a change of binding energy between faces includes that of their potentials, and spectra wouldn't show it as it stands. Members can differ in their site and coverage, and their own records have the known errors."], "members": [{"member": "Mo(110), with half a layer of O in threefold hollows (2×1)", "note": "1s of N in HfCp(NMe2)3, bonded to 2 C and Hf, and to Mo of the surface; its sort is unchecked against measurements", "r²SCAN": 398.12, "RPBE": 398.16, "PBEsol": 398.31}, {"member": "Ru(0001), with a quarter layer of O in hcp hollows (2×2)", "note": "1s of N in HfCp(NMe2)3, bonded to 2 C and Hf, and to Ru of the surface; its sort is unchecked against measurements", "r²SCAN": 398.02, "RPBE": 398.06, "PBEsol": 398.22}, {"member": "Ir(111), with a quarter layer of O in fcc hollows (2×2)", "note": "1s of N in HfCp(NMe2)3, bonded to 2 C and Hf; the mean of 1 at 397.27 and 2 at 397.40 in r²SCAN; its own record has a doubt; its sort is unchecked against measurements. With a hole in every cell the work function is under 2 eV, so the species probably draws too many electrons.", "r²SCAN": 397.36, "RPBE": 397.42}], "agreement": {"margin": 0.1, "all methods": {"on_each_member's_sign": {"agree": 3, "disagree": 0}, "on_each_pair's_order": {"agree": 2, "disagree": 0, "too_close_to_tell": 1}}, "RPBE against r²SCAN": {"on_each_member's_sign": {"agree": 3, "disagree": 0}, "on_each_pair's_order": {"agree": 2, "disagree": 0, "too_close_to_tell": 1}, "mean_difference": 0.0467, "mean_absolute_difference_as_percent_of_the_mean_size": 0.0, "mean_absolute_difference_in_changes_between_members_as_percent_of_their_mean_size": 2.6}, "PBEsol against r²SCAN": {"on_each_member's_sign": {"agree": 2, "disagree": 0}, "on_each_pair's_order": {"agree": 0, "disagree": 0, "too_close_to_tell": 1}, "mean_difference": 0.195, "mean_absolute_difference_as_percent_of_the_mean_size": 0.0, "mean_absolute_difference_in_changes_between_members_as_percent_of_their_mean_size": 10.0}}}, {"quantity": "shift from free HfCp(NMe2)3's N bonded to 2 C and Hf, in eV", "methods_and_checks": ["Plane-wave PAW DFT in VASP 6.6.1, as the difference of total energies with and without a core hole, corrected on a surface for the hole's periodic images. Each functional takes the same structure, which r²SCAN+rVV10 in our DFT code relaxed, mostly from a learned potential's proposal. Each element's binding energies are tied to one measured line, so the functionals' agreement on their size shows little, and it's their changes between members that test them. The runs have a frozen core, and on our test molecules r²SCAN's 2p shifts of Al, Si, P and S were on average 6 to 7% larger than all-electron PySCF's, by up to 0.6 eV, and some metals' were off by as large a share or more. A small shift whose initial- and final-state parts nearly cancel can be off by a larger one. A member with unlike atoms of an element gives the sort that its note names. Unless the quantity names an element, that atom can be of another element from one member to the next, as the one that binds comes first. Outside metals each face has its own zero, its vacuum level, so a change of binding energy between faces includes that of their potentials, and spectra wouldn't show it as it stands. Members can differ in their site and coverage, and their own records have the known errors."], "members": [{"member": "Mo(110), with half a layer of O in threefold hollows (2×1)", "note": "1s of N in HfCp(NMe2)3, bonded to 2 C and Hf, and to Mo of the surface; counted from free HfCp(NMe2)3's N bonded to 2 C and Hf (the mean of 3 such atoms, at 402.88 eV in r²SCAN, which lie from 402.71 to 402.98); its sort is unchecked against measurements", "r²SCAN": 0.33, "RPBE": 0.24, "PBEsol": 0.38}, {"member": "Ru(0001), with a quarter layer of O in hcp hollows (2×2)", "note": "1s of N in HfCp(NMe2)3, bonded to 2 C and Hf, and to Ru of the surface; counted from free HfCp(NMe2)3's N bonded to 2 C and Hf (the mean of 3 such atoms, at 402.88 eV in r²SCAN, which lie from 402.71 to 402.98); its sort is unchecked against measurements", "r²SCAN": 0.35, "RPBE": 0.26, "PBEsol": 0.45}, {"member": "Ir(111), with a quarter layer of O in fcc hollows (2×2)", "note": "1s of N in HfCp(NMe2)3, bonded to 2 C and Hf; the mean of 1 at 0.11 and 2 at 0.23 in r²SCAN; counted from free HfCp(NMe2)3's N bonded to 2 C and Hf (the mean of 3 such atoms, at 402.88 eV in r²SCAN, which lie from 402.71 to 402.98); its own record has a doubt; its sort is unchecked against measurements. With a hole in every cell the work function is under 2 eV, so the species probably draws too many electrons.", "r²SCAN": 0.19, "RPBE": 0.07}], "agreement": {"margin": 0.1, "all methods": {"on_each_member's_sign": {"agree": 2, "disagree": 0, "too_close_to_tell": 1}, "on_each_pair's_order": {"agree": 2, "disagree": 0, "too_close_to_tell": 1}}, "RPBE against r²SCAN": {"on_each_member's_sign": {"agree": 2, "disagree": 0, "too_close_to_tell": 1}, "on_each_pair's_order": {"agree": 2, "disagree": 0, "too_close_to_tell": 1}, "mean_difference": -0.1, "mean_absolute_difference_as_percent_of_the_mean_size": 34.5, "mean_absolute_difference_in_changes_between_members_as_percent_of_their_mean_size": 18.8}, "PBEsol against r²SCAN": {"on_each_member's_sign": {"agree": 2, "disagree": 0}, "on_each_pair's_order": {"agree": 0, "disagree": 0, "too_close_to_tell": 1}, "mean_difference": 0.075, "mean_absolute_difference_as_percent_of_the_mean_size": 22.1, "mean_absolute_difference_in_changes_between_members_as_percent_of_their_mean_size": null}}}, {"quantity": "C 1s binding energy from the Fermi level, in eV", "methods_and_checks": ["Plane-wave PAW DFT in VASP 6.6.1, as the difference of total energies with and without a core hole, corrected on a surface for the hole's periodic images. Each functional takes the same structure, which r²SCAN+rVV10 in our DFT code relaxed, mostly from a learned potential's proposal. Each element's binding energies are tied to one measured line, so the functionals' agreement on their size shows little, and it's their changes between members that test them. The runs have a frozen core, and on our test molecules r²SCAN's 2p shifts of Al, Si, P and S were on average 6 to 7% larger than all-electron PySCF's, by up to 0.6 eV, and some metals' were off by as large a share or more. A small shift whose initial- and final-state parts nearly cancel can be off by a larger one. A member with unlike atoms of an element gives the sort that its note names. Unless the quantity names an element, that atom can be of another element from one member to the next, as the one that binds comes first. Outside metals each face has its own zero, its vacuum level, so a change of binding energy between faces includes that of their potentials, and spectra wouldn't show it as it stands. Members can differ in their site and coverage, and their own records have the known errors."], "members": [{"member": "Mo(110), with half a layer of O in threefold hollows (2×1)", "note": "1s of C in HfCp(NMe2)3, bonded to 3 H and N; the mean of 1 at 285.11 and 5 at 285.17 in r²SCAN; its own record has a doubt; its sort is unchecked against measurements. With a hole in every cell the work function is under 2 eV, so the species probably draws too many electrons.", "r²SCAN": 285.16, "RPBE": 285.15, "PBEsol": 285.1}, {"member": "Ru(0001), with a quarter layer of O in hcp hollows (2×2)", "note": "1s of C in HfCp(NMe2)3, bonded to 3 H and N; the mean of 4 at 285.25 and 2 at 285.03 in r²SCAN; its sort is unchecked against measurements", "r²SCAN": 285.17, "RPBE": 285.18, "PBEsol": 285.14}, {"member": "Ir(111), with a quarter layer of O in fcc hollows (2×2)", "note": "1s of C in HfCp(NMe2)3, bonded to 3 H and N; the mean of 4 at 285.37 and 2 at 284.72 in r²SCAN; its own record has a doubt; its sort is unchecked against measurements. With a hole in every cell the work function is under 2 eV, so the species probably draws too many electrons.", "r²SCAN": 285.15, "RPBE": 285.18}], "agreement": {"margin": 0.1, "all methods": {"on_each_member's_sign": {"agree": 3, "disagree": 0}, "on_each_pair's_order": {"agree": 0, "disagree": 0, "too_close_to_tell": 3}}, "RPBE against r²SCAN": {"on_each_member's_sign": {"agree": 3, "disagree": 0}, "on_each_pair's_order": {"agree": 0, "disagree": 0, "too_close_to_tell": 3}, "mean_difference": 0.01, "mean_absolute_difference_as_percent_of_the_mean_size": 0.0, "mean_absolute_difference_in_changes_between_members_as_percent_of_their_mean_size": null}, "PBEsol against r²SCAN": {"on_each_member's_sign": {"agree": 2, "disagree": 0}, "on_each_pair's_order": {"agree": 0, "disagree": 0, "too_close_to_tell": 1}, "mean_difference": -0.045, "mean_absolute_difference_as_percent_of_the_mean_size": 0.0, "mean_absolute_difference_in_changes_between_members_as_percent_of_their_mean_size": null}}}, {"quantity": "shift from free HfCp(NMe2)3's C bonded to 3 H and N, in eV", "methods_and_checks": ["Plane-wave PAW DFT in VASP 6.6.1, as the difference of total energies with and without a core hole, corrected on a surface for the hole's periodic images. Each functional takes the same structure, which r²SCAN+rVV10 in our DFT code relaxed, mostly from a learned potential's proposal. Each element's binding energies are tied to one measured line, so the functionals' agreement on their size shows little, and it's their changes between members that test them. The runs have a frozen core, and on our test molecules r²SCAN's 2p shifts of Al, Si, P and S were on average 6 to 7% larger than all-electron PySCF's, by up to 0.6 eV, and some metals' were off by as large a share or more. A small shift whose initial- and final-state parts nearly cancel can be off by a larger one. A member with unlike atoms of an element gives the sort that its note names. Unless the quantity names an element, that atom can be of another element from one member to the next, as the one that binds comes first. Outside metals each face has its own zero, its vacuum level, so a change of binding energy between faces includes that of their potentials, and spectra wouldn't show it as it stands. Members can differ in their site and coverage, and their own records have the known errors."], "members": [{"member": "Mo(110), with half a layer of O in threefold hollows (2×1)", "note": "1s of C in HfCp(NMe2)3, bonded to 3 H and N; the mean of 1 at -0.55 and 5 at -0.49 in r²SCAN; counted from free HfCp(NMe2)3's C bonded to 3 H and N; its own record has a doubt; its sort is unchecked against measurements. With a hole in every cell the work function is under 2 eV, so the species probably draws too many electrons.", "r²SCAN": -0.5, "RPBE": -0.61, "PBEsol": -0.47}, {"member": "Ru(0001), with a quarter layer of O in hcp hollows (2×2)", "note": "1s of C in HfCp(NMe2)3, bonded to 3 H and N; the mean of 4 at -0.30 and 2 at -0.51 in r²SCAN; counted from free HfCp(NMe2)3's C bonded to 3 H and N; its sort is unchecked against measurements", "r²SCAN": -0.37, "RPBE": -0.47, "PBEsol": -0.29}, {"member": "Ir(111), with a quarter layer of O in fcc hollows (2×2)", "note": "1s of C in HfCp(NMe2)3, bonded to 3 H and N; the mean of 4 at 0.33 and 2 at -0.32 in r²SCAN; counted from free HfCp(NMe2)3's C bonded to 3 H and N; its own record has a doubt; its sort is unchecked against measurements. With a hole in every cell the work function is under 2 eV, so the species probably draws too many electrons.", "r²SCAN": 0.11, "RPBE": -0.02}], "agreement": {"margin": 0.1, "all methods": {"on_each_member's_sign": {"agree": 2, "disagree": 0, "too_close_to_tell": 1}, "on_each_pair's_order": {"agree": 3, "disagree": 0}}, "RPBE against r²SCAN": {"on_each_member's_sign": {"agree": 2, "disagree": 0, "too_close_to_tell": 1}, "on_each_pair's_order": {"agree": 3, "disagree": 0}, "mean_difference": -0.113, "mean_absolute_difference_as_percent_of_the_mean_size": 34.7, "mean_absolute_difference_in_changes_between_members_as_percent_of_their_mean_size": 4.9}, "PBEsol against r²SCAN": {"on_each_member's_sign": {"agree": 2, "disagree": 0}, "on_each_pair's_order": {"agree": 1, "disagree": 0}, "mean_difference": 0.055, "mean_absolute_difference_as_percent_of_the_mean_size": 12.6, "mean_absolute_difference_in_changes_between_members_as_percent_of_their_mean_size": 38.5}}}, {"quantity": "shift from free HfCp(NMe2)3's C bonded to H, 2 C and Hf, in eV", "methods_and_checks": ["Plane-wave PAW DFT in VASP 6.6.1, as the difference of total energies with and without a core hole, corrected on a surface for the hole's periodic images. Each functional takes the same structure, which r²SCAN+rVV10 in our DFT code relaxed, mostly from a learned potential's proposal. Each element's binding energies are tied to one measured line, so the functionals' agreement on their size shows little, and it's their changes between members that test them. The runs have a frozen core, and on our test molecules r²SCAN's 2p shifts of Al, Si, P and S were on average 6 to 7% larger than all-electron PySCF's, by up to 0.6 eV, and some metals' were off by as large a share or more. A small shift whose initial- and final-state parts nearly cancel can be off by a larger one. A member with unlike atoms of an element gives the sort that its note names. Unless the quantity names an element, that atom can be of another element from one member to the next, as the one that binds comes first. Outside metals each face has its own zero, its vacuum level, so a change of binding energy between faces includes that of their potentials, and spectra wouldn't show it as it stands. Members can differ in their site and coverage, and their own records have the known errors."], "members": [{"member": "Mo(110), with half a layer of O in threefold hollows (2×1)", "note": "1s of C in HfCp(NMe2)3, bonded to H, 2 C and Hf; counted from free HfCp(NMe2)3's C bonded to H, 2 C and Hf; its own record has a doubt; its sort is unchecked against measurements. With a hole in every cell the work function is under 2 eV, so the species probably draws too many electrons.", "r²SCAN": 0.19, "RPBE": 0.08, "PBEsol": 0.23}, {"member": "Ru(0001), with a quarter layer of O in hcp hollows (2×2)", "note": "1s of C in HfCp(NMe2)3, bonded to H, 2 C and Hf; counted from free HfCp(NMe2)3's C bonded to H, 2 C and Hf; its sort is unchecked against measurements", "r²SCAN": -0.13, "RPBE": -0.25, "PBEsol": -0.07}, {"member": "Ir(111), with a quarter layer of O in fcc hollows (2×2)", "note": "1s of C in HfCp(NMe2)3, bonded to H, 2 C and Hf; counted from free HfCp(NMe2)3's C bonded to H, 2 C and Hf; its sort is unchecked against measurements", "r²SCAN": 0.29, "RPBE": 0.17}], "agreement": {"margin": 0.1, "all methods": {"on_each_member's_sign": {"agree": 1, "disagree": 0, "too_close_to_tell": 2}, "on_each_pair's_order": {"agree": 2, "disagree": 0, "too_close_to_tell": 1}}, "RPBE against r²SCAN": {"on_each_member's_sign": {"agree": 2, "disagree": 0, "too_close_to_tell": 1}, "on_each_pair's_order": {"agree": 2, "disagree": 0, "too_close_to_tell": 1}, "mean_difference": -0.117, "mean_absolute_difference_as_percent_of_the_mean_size": 57.4, "mean_absolute_difference_in_changes_between_members_as_percent_of_their_mean_size": 2.4}, "PBEsol against r²SCAN": {"on_each_member's_sign": {"agree": 1, "disagree": 0, "too_close_to_tell": 1}, "on_each_pair's_order": {"agree": 1, "disagree": 0}, "mean_difference": 0.05, "mean_absolute_difference_as_percent_of_the_mean_size": 31.2, "mean_absolute_difference_in_changes_between_members_as_percent_of_their_mean_size": 6.2}}}, {"quantity": "shift from the substrate's own line, of a surface atom that the species has changed, in eV", "methods_and_checks": ["Plane-wave PAW DFT in VASP 6.6.1, as the difference of total energies with and without a core hole, corrected on a surface for the hole's periodic images. Each functional takes the same structure, which r²SCAN+rVV10 in our DFT code relaxed, mostly from a learned potential's proposal. Each element's binding energies are tied to one measured line, so the functionals' agreement on their size shows little, and it's their changes between members that test them. The runs have a frozen core, and on our test molecules r²SCAN's 2p shifts of Al, Si, P and S were on average 6 to 7% larger than all-electron PySCF's, by up to 0.6 eV, and some metals' were off by as large a share or more. A small shift whose initial- and final-state parts nearly cancel can be off by a larger one. A member with unlike atoms of an element gives the sort that its note names. Unless the quantity names an element, that atom can be of another element from one member to the next, as the one that binds comes first. Outside metals each face has its own zero, its vacuum level, so a change of binding energy between faces includes that of their potentials, and spectra wouldn't show it as it stands. Members can differ in their site and coverage, and their own records have the known errors."], "members": [{"member": "Mo(110), with half a layer of O in threefold hollows (2×1)", "note": "3d5/2 of surface Mo bonded to O and 10 Mo, and to N of the species; its sort is unchecked against measurements", "r²SCAN": 0.25, "RPBE": 0.19, "PBEsol": 0.19}, {"member": "Ru(0001), with a quarter layer of O in hcp hollows (2×2)", "note": "3d5/2 of surface Ru bonded to O and 9 Ru, and to N of the species; its sort is unchecked against measurements", "r²SCAN": 0.14, "RPBE": 0.13, "PBEsol": 0.15}, {"member": "Ir(111), with a quarter layer of O in fcc hollows (2×2)", "note": "4f7/2 of surface Ir bonded to H and 9 Ir; its sort is unchecked against measurements", "r²SCAN": -0.44, "RPBE": -0.44}], "agreement": {"margin": 0.1, "all methods": {"on_each_member's_sign": {"agree": 3, "disagree": 0}, "on_each_pair's_order": {"agree": 2, "disagree": 0, "too_close_to_tell": 1}}, "RPBE against r²SCAN": {"on_each_member's_sign": {"agree": 3, "disagree": 0}, "on_each_pair's_order": {"agree": 2, "disagree": 0, "too_close_to_tell": 1}, "mean_difference": -0.0233, "mean_absolute_difference_as_percent_of_the_mean_size": 8.4, "mean_absolute_difference_in_changes_between_members_as_percent_of_their_mean_size": 8.7}, "PBEsol against r²SCAN": {"on_each_member's_sign": {"agree": 2, "disagree": 0}, "on_each_pair's_order": {"agree": 0, "disagree": 0, "too_close_to_tell": 1}, "mean_difference": -0.025, "mean_absolute_difference_as_percent_of_the_mean_size": 17.9, "mean_absolute_difference_in_changes_between_members_as_percent_of_their_mean_size": 63.6}}}]}